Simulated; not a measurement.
{"formula": "GeSe", "space_group": "R-3m", "property": "one free layer's structure and bands, and the energy to peel it off the crystal", "method": {"name": "r²SCAN+rVV10, with HSE06 for the gap that is marked so", "program": "dft", "known_error": "In our tests its exfoliation energies lay within the wide scatter of measurements for three crystals and 35% under the one measurement for a fourth, the gaps of 11 monolayers were on average a fifth narrower than tunnelling spectra give on a substrate (which itself narrows them), and the ionisation energies of three dichalcogenides were within 0.15 eV of the usual values on a substrate, so that with the narrow gaps their affinities came out 0.4 to 0.6 eV too large, while wide-gap BN's ionisation energy was 1.5 eV too small. Those tests were all without HSE06."}, "notes": ["Energies are for each Å² that the layer has in the crystal.", "The layer is polar, so its ionisation energies and affinities are for its lower face and then its upper one, by the heights in its structure.", "The layer's values leave out spin–orbit coupling.", "The layer was relaxed with about 14 Å of vacuum between its images, keeping its symmetry, and wasn't tested for distortions or unstable vibrations. Its cell is converged to about 0.3% by its stress, with any steps made between relaxations in fixed cells.", "The space group and the ground state are the bulk crystal's, as are the sizes of the errors in the later notes, though their warnings about the method hold for the layer too."], "caution": "Some of these results are doubtful; see the notes after them.", "values": {"exfoliation_energy_meV_per_Å2": 28.3, "exfoliation_energy_meV_per_atom": 172, "layer_band_gap_eV": 2.63, "layer_gap_is_direct": false, "layer_least_direct_gap_eV": 2.84, "layer_valence_top_at": "a point 0.4 of the way from Γ to K", "layer_conduction_bottom_at": "a point 0.7 of the way from Γ to M", "layer_band_gap_hse06_eV": 3.03, "layer_ionisation_energy_eV": [5.98, 6.29], "layer_electron_affinity_eV": [3.35, 3.66], "layer_step_in_vacuum_level_eV": 0.31, "layer_magnetic_order": "none", "layer_thickness_between_outermost_nuclei_Å": 1.43, "layer_strain_when_freed_percent": -3.7, "layer_spacing_in_the_crystal_Å": 3.91, "shortest_contact_between_layers_Å": 2.91}, "structure": {"free_layer": {"layer_group_in_its_standard_setting": "p3m1", "cell": {"a": 3.612, "b": 3.612, "gamma": 120.0}, "columns": ["element", "x", "y", "height_Å"], "atoms": [["Ge", 0.0, 0.0, -0.715], ["Se", 0.3333, 0.6667, 0.715]], "relaxed_in": "r²SCAN+rVV10"}, "bulk_crystal": {"cell": {"a": 3.75, "c": 23.481}, "sites": [["Ge", "6c", 0, 0, 0.2079], ["Se", "6c", 0, 0, 0.4017]], "relaxed_in": "r²SCAN+rVV10", "starting_structure": "a calculated one from the Alexandria database"}}, "ground_state": {"method": "r²SCAN+rVV10", "program": "dft", "energy_above_hull_meV_per_atom": 0, "magnetic_order": "none"}, "notes_on_the_results": {"notes": ["Where the edges lie is less sure than the gap, since other valleys may come close.", "In HSE06, by the DFT code, at the same positions and without spin–orbit coupling or a dipole correction, the layer's gap is 3.03 eV, indirect by 0.23 eV. The crystal's gap in HSE06 is 0.18 eV.", "The shortest contact between the crystal's layers is Ge–Ge, which may be partly a chemical bond, unlike those in the van der Waals crystals of our tests.", "The remaining notes are on the crystal's structure and ground state.", "The ground state's bands, in r²SCAN+rVV10, touch or overlap only slightly, and that functional can close a real gap."]}, "run_times": {"this_property": ["r²SCAN+rVV10 single point, 10 runs: from 7 s (2 atoms, 49 k-points, cell with vacuum) to 47 s (4 atoms, 2,025 k-points) on 4 vCPUs (AMD EPYC), summing to 3.9 min.", "r²SCAN+rVV10 single point, 2 runs (4 atoms, 2,025 k-points): 21 to 28 s each on 16 vCPUs (AMD EPYC).", "r²SCAN+rVV10 relaxation in a fixed cell, 5 runs (2 atoms, 225 k-points, cell with vacuum): from 10 s to 15 s (both of those: 5 steps) on 4 vCPUs (AMD EPYC), summing to 63 s.", "r²SCAN+rVV10 single point with band energies, 3 runs (2 atoms, 49 k-points, cell with vacuum): from 11 s (bands at 70 k-points) to 11 s (bands at 57 k-points) on 4 vCPUs (AMD EPYC), summing to 33 s.", "HSE06 single point with band energies, 3 runs: from 16 s (4 atoms, 196 k-points, bands at 3 k-points) to 20 s (2 atoms, 98 k-points, bands at 6 k-points, cell with vacuum) on 16 vCPUs (AMD EPYC), summing to 55 s.", "Together these used 50 vCPU-minutes."]}}